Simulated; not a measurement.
{"title": "H* + H* → H₂(g), at the two atoms of one dimer (Si–H and Si–H) on H-covered Si₀.₂₅Ge₀.₇₅(001)-2×1, strained to the lattice of Si (−3.0%)", "sort": "recombinative desorption", "process": "epitaxy on Si₀.₂₅Ge₀.₇₅ from the vapour, or its doping, pretreatment or contamination", "equation": "H* + H* → H₂(g)", "surface": "H-covered Si₀.₂₅Ge₀.₇₅(001)-2×1, strained to the lattice of Si (−3.0%): rows of dimers, eight to a cell. Each dangling bond bears H. The site is the two atoms of one dimer (Si and Si), which each bear H. In the equation, * marks a group on the surface.", "series": [{"series": "recombinative desorption, as the crystal changes (reaction: H* + H* → H₂(g); face: (001)-2×1; cover of the other sites: H; strain: that of growth on Si; at the two atoms of one dimer (Si–H and Si–H))", "what_changes": "the crystal", "here": "Si₀.₂₅Ge₀.₇₅"}, {"series": "recombinative desorption, as the strain changes (reaction: H* + H* → H₂(g); crystal: Si₀.₂₅Ge₀.₇₅; face: (001)-2×1; cover of the other sites: H; at the two atoms of one dimer (Si–H and Si–H))", "what_changes": "the strain", "here": "that of growth on Si"}, {"series": "recombinative desorption, as the cover of the other sites changes (reaction: H* + H* → H₂(g); crystal: Si₀.₂₅Ge₀.₇₅; face: (001)-2×1; strain: that of growth on Si; at the two atoms of one dimer (Si–H and Si–H))", "what_changes": "the cover of the other sites", "here": "H"}, {"series": "recombinative desorption, as the reaction changes (crystal: Si₀.₂₅Ge₀.₇₅; face: (001)-2×1; cover of the other sites: H; site: the two atoms of one dimer; strain: that of growth on Si)", "what_changes": "the reaction", "here": "H* + H* → H₂(g), at the two atoms of one dimer (Si–H and Si–H)"}, {"series": "recombinative desorption, as the site changes (reaction: H* + H* → H₂(g); crystal: Si₀.₂₅Ge₀.₇₅; face: (001)-2×1; cover of the other sites: H; strain: that of growth on Si)", "what_changes": "the site", "here": "at the two atoms of one dimer (Si–H and Si–H)"}], "method": {"slab": "The slab has 7 atomic layers, and was built, before its strain, at the weighted mean of the r²SCAN+rVV10 lattice constants of Si and Ge. Its atoms are in one fixed random arrangement, apart from the site's, and other arrangements would give other values. Its lowest two layers are held, as is the underside's ending of H. The top's reconstruction and cover were chosen, and weren't tested against others. For this record DFT relaxed all but the 64 held atoms of the slab's 160 (Ge₈₃Si₂₉H₄₈), in a periodic cell of 15.37 by 15.37 Å at 90° (2.36 nm²) that is 25 Å high.", "dft": "Plane-wave PAW DFT in our DFT code, with a cutoff of 510 eV (around which the plane waves fade out), the single k-point (0.25, 0.25), Gaussian smearing of 0.02 eV and a dipole correction. Each gas is one molecule in a box, at the same cutoff. Structures were converged on r²SCAN+rVV10's own forces, to 0.03 eV/Å unless a doubt says otherwise, by our optimiser, in which a learned potential only chooses the next point. Each energy is then a single point with a search for lower electronic states, magnetic ones included. The values in HSE06-D3(BJ), rev-vdW-DF2 and RPBE are such single points on r²SCAN+rVV10's structures, and not those methods' own minima or saddles. RPBE has no dispersion term, so can put a state that dispersion binds, as it does a large adsorbed molecule, far too high.", "search": "Paths were searched with the potential PET-MAD (PET-MAD-S 1.6, learned from r²SCAN without spin), with D3(BJ) added. From 3 choices of reacting atoms it relaxed 96 poses with the bonds half made, tried to climb from 3 of them to saddles, and drove the bonds from 10 other starts, and found 13 paths, repeats included. 4 of the lowest paths were then tried in DFT. The record gives one that runs downhill from the gas if there is one, and otherwise the lowest, preferring those without side reactions. Each saddle has a negative curvature in DFT, and was followed down on both sides. A lower path, or another reaction altogether, may exist.", "clusters": "A value “on a cluster” is the slab's in HSE06-D3(BJ), plus the named method's less HSE06-D3(BJ)'s on H14Ge6Si3, which is cut from each structure around the reacting atoms, with H on its 12 cut bonds. A gas is its own cluster. Those runs are our DFT code's, all-electron and scalar-relativistic, with the functionals in x2c-TZVPPall with added diffuse functions, and with no counterpoise correction. Whatever the cluster leaves out, such as most of a molecule's binding by dispersion, stays the hybrid's. As a test of the cut, the change from r²SCAN+rVV10 to HSE06-D3(BJ) in the barrier differs by 0.02 eV between cluster and slab, or 1% of that value.", "zero_point_terms": "They are harmonic, from the vibrations of 8 atoms at and around the reacting bonds, with all the others held. Each is for r²SCAN+rVV10's own states, and needn't suit a method whose value is between others."}, "known_errors": ["This sort of step missed our check against measurements. Against 6 measured barriers to the desorption of H₂ from Si, Ge and diamond, and of HCl and HBr from Ge, with zero-point terms added and the lowest of our mechanisms for each, r²SCAN+rVV10 was off by 0.33 eV on average (15% of their mean size), and too high in 4. On the same structures the error was 0.34 eV (15%) in HSE06-D3(BJ), 0.43 eV (19%) in rev-vdW-DF2, 0.49 eV (21%) in RPBE. Of 8 differences over 0.3 eV between those cases, r²SCAN+rVV10 had the right sign in 8, and was off by 0.63 eV (39%) on average. Most of the references rest on desorption peaks with an assumed prefactor, and are uncertain by about 15%. The largest misses, on diamond, are each for one mechanism. ", "In 94 random steps of this kind, a second search with two to four times the tries found a path more than 0.1 eV lower, or one with no barrier, in 6, where barriers averaged 1.0 eV. Six slower ones hadn't ended, and neither search can find a mechanism that wasn't among its routes.", "On our structures, mostly of non-metals, VASP's single points repeated 133 of r²SCAN+rVV10's barriers to 0.008 eV on average (1% of their mean size), and 159 reaction energies to 0.012 eV (1%). A finer k-mesh moved such values by under 0.01 eV on average (under 1%), and by 0.17 eV at most.", "Energies are electronic ones, extrapolated to no smearing, with no zero-point, thermal or entropy terms and no spin–orbit coupling. They hold for this slab and coverage, and the slab's size wasn't varied for this case."], "reacting_bonds": {"site_and_mechanism": "the two groups join and leave", "bonds_to_form": ["H159–H160"], "bonds_to_break": ["Si11–H159", "Si12–H160"], "pairs_that_the_search_drew_together": ["Si12–H159"]}, "outcome": "One saddle was found on the path.", "values": [{"quantity": "barrier", "definition": "The energy of the saddle less that of the surface before the step.", "eV": {"r²SCAN+rVV10": 2.67, "HSE06-D3(BJ)": 2.63, "rev-vdW-DF2": 2.45, "RPBE": 2.47, "ωB97M-V on a cluster": 2.87}, "agreement": "The slab's 3 methods with dispersion span 0.22 eV, or 8% of r²SCAN+rVV10's value.", "zero_point_term_to_add_eV": {"r²SCAN+rVV10": -0.1}}, {"quantity": "reverse barrier", "definition": "The energy of the saddle less that of the path's end.", "eV": {"r²SCAN+rVV10": 0.54, "HSE06-D3(BJ)": 0.57, "rev-vdW-DF2": 0.68, "RPBE": 0.76, "ωB97M-V on a cluster": 0.69}, "agreement": "The slab's 3 methods with dispersion span 0.14 eV, or 26% of r²SCAN+rVV10's value.", "zero_point_term_to_add_eV": {"r²SCAN+rVV10": 0.01}}, {"quantity": "reaction energy", "definition": "The energy of the products apart less that of the surface before the step. It's negative where the step releases energy. The surface after is the lowest of 3 relaxed forms.", "eV": {"r²SCAN+rVV10": 2.17, "HSE06-D3(BJ)": 2.15, "rev-vdW-DF2": 1.83, "RPBE": 1.7, "ωB97M-V on a cluster": 2.26}, "agreement": "The slab's 3 methods with dispersion agree on the sign, and span 0.34 eV, or 16% of r²SCAN+rVV10's value. RPBE, without dispersion, has the same sign as r²SCAN+rVV10.", "zero_point_term_to_add_eV": {"r²SCAN+rVV10": -0.16}}, {"quantity": "reaction energy before anything leaves", "definition": "The energy of the path's end less that of the surface before the step.", "eV": {"r²SCAN+rVV10": 2.12, "HSE06-D3(BJ)": 2.07, "rev-vdW-DF2": 1.77, "RPBE": 1.72, "ωB97M-V on a cluster": 2.18}, "agreement": "The slab's 3 methods with dispersion agree on the sign, and span 0.35 eV, or 17% of r²SCAN+rVV10's value. RPBE, without dispersion, has the same sign as r²SCAN+rVV10.", "zero_point_term_to_add_eV": {"r²SCAN+rVV10": -0.11}}, {"quantity": "desorption energy of what leaves", "definition": "The energy of the products apart less that of the path's end. It includes the surface's relaxation afterwards, and no barrier to it was searched for.", "eV": {"r²SCAN+rVV10": 0.05, "HSE06-D3(BJ)": 0.08, "rev-vdW-DF2": 0.06, "RPBE": -0.01, "ωB97M-V on a cluster": 0.08}, "agreement": "The slab's 3 methods with dispersion agree on the sign, and span 0.03 eV.", "zero_point_term_to_add_eV": {"r²SCAN+rVV10": -0.05}}], "rate_constants": {"about": "log₁₀ of rates in s⁻¹ over one saddle at one site, by harmonic transition-state theory. Each takes its method's energies, and r²SCAN+rVV10's quantum vibrations of the atoms that the zero-point terms cover, with those under 50 cm⁻¹ raised to that. The spread is that of the methods with dispersion. It isn't the whole error, since tunnelling, other paths, anharmonic motion and the other atoms' entropy are left out. None is given where a barrier is too low for the theory, or from a molecule that the method binds by under 3kT. They haven't been checked against measurements, and aren't rates of growth or etching.", "tables": [{"of": "From the surface before the step over the saddle.", "rates": [{"celsius": 300, "log10_per_second": {"r²SCAN+rVV10": -9.4, "HSE06-D3(BJ)": -9.1, "rev-vdW-DF2": -7.5, "RPBE": -7.7, "ωB97M-V on a cluster": -11.2}, "spread_in_decades": 3.7}, {"celsius": 400, "log10_per_second": {"r²SCAN+rVV10": -6.0, "HSE06-D3(BJ)": -5.7, "rev-vdW-DF2": -4.4, "RPBE": -4.5, "ωB97M-V on a cluster": -7.5}, "spread_in_decades": 3.1}, {"celsius": 500, "log10_per_second": {"r²SCAN+rVV10": -3.5, "HSE06-D3(BJ)": -3.2, "rev-vdW-DF2": -2.1, "RPBE": -2.2, "ωB97M-V on a cluster": -4.8}, "spread_in_decades": 2.7}]}]}, "notes": ["HSE06-D3(BJ)'s values, and those on a cluster that build on them, are less sure, since the program warned of the path's end and the surface after the step (dispersion reference change)."], "states": {"about": "All of these are r²SCAN+rVV10's, unless a key names another method. An atom's number is its place in the cell, and a bonded neighbour is any atom within about 1.3 times the sum of the covalent radii, which at a saddle can be a mere contact. Energies count from the surface before the step, with any arriving gas far away. An imaginary wavenumber is from DFT's curvature along a direction that the optimiser's model gave, so its size is a lower limit. Stiff vibrations are the harmonic ones above 1300 cm⁻¹, of the atoms around the reacting bonds alone. Bader's charges are left out where their basins were doubtful, and on a slab with covalent bonds between like atoms, where their signs can mislead. Löwdin's are on another scale, and are too positive by the electrons that their orbitals miss, as their mean shows. A slab's gap and edges are those of the whole thin slab at its k-points, surface states and underside included, so they aren't the material's own. Those points omit Γ, so they can overstate even the slab's gap, and serve only to compare states. Where a molecule has no bound empty level, its LUMO is a state of its box. The dipole is the whole cell's, and is positive where its positive end is on top.", "in_order": [{"state": "the surface before the step", "is": "a minimum", "energy_eV": 0.0, "lengths_Å": {"H159–H160": 3.52, "Si11–H159": 1.49, "Si12–H160": 1.49, "Si12–H159": 3.26}, "stiff_vibrations_per_cm": [2158, 2165], "bonded_neighbours_Å": {"Si11": "H159 1.49, Ge23 2.37, Ge27 2.38, Si12 2.39", "Si12": "H160 1.49, Ge24 2.37, Ge28 2.37, Si11 2.39", "H159": "Si11 1.49", "H160": "Si12 1.49"}, "loewdin_charges_e": {"Si11": 0.2, "Si12": 0.2, "H159": -0.04, "H160": -0.04, "mean of all atoms": 0.03}, "gap_eV": {"r²SCAN+rVV10": 1.79, "HSE06-D3(BJ)": 2.2}, "band_edges_from_the_vacuum_eV": {"r²SCAN+rVV10": {"highest_filled": -4.96, "lowest_empty": -3.17}, "HSE06-D3(BJ)": {"highest_filled": -5.15, "lowest_empty": -2.95}}, "dipole_e_Å": 0.25}, {"state": "the path's start", "is": "a minimum", "energy_eV": 0.0, "lengths_Å": {"H159–H160": 3.52, "Si11–H159": 1.49, "Si12–H160": 1.49, "Si12–H159": 3.26}}, {"state": "the saddle", "is": "a saddle", "energy_eV": 2.67, "lengths_Å": {"H159–H160": 0.98, "Si11–H159": 1.68, "Si12–H160": 2.09, "Si12–H159": 2.97}, "angles_deg": {"Si11–H159–H160": 76, "Si12–H160–H159": 149}, "imaginary_wavenumber_per_cm": 901, "stiff_vibrations_per_cm": [1455, 1826], "bonded_neighbours_Å": {"Si11": "H159 1.68, H160 1.72, Ge23 2.36, Ge27 2.37, Si12 2.42", "Si12": "Ge24 2.41, Ge28 2.41, Si11 2.42", "H159": "H160 0.98, Si11 1.68", "H160": "H159 0.98, Si11 1.72"}, "loewdin_charges_e": {"Si11": 0.29, "Si12": -0.16, "H159": 0.04, "H160": 0.15, "mean of all atoms": 0.03}, "gap_eV": {"r²SCAN+rVV10": 1.74, "HSE06-D3(BJ)": 2.15}, "dipole_e_Å": 0.26}, {"state": "the path's end", "is": "a minimum", "energy_eV": 2.12, "lengths_Å": {"H159–H160": 0.74, "Si11–H159": 3.28, "Si12–H160": 4.13, "Si12–H159": 4.59}, "stiff_vibrations_per_cm": [4385], "bonded_neighbours_Å": {"Si11": "Si12 2.32, Ge23 2.35, Ge27 2.36", "Si12": "Si11 2.32, Ge24 2.42, Ge28 2.42", "H159": "H160 0.74", "H160": "H159 0.74"}, "loewdin_charges_e": {"Si11": 0.28, "Si12": -0.1, "H159": 0.04, "H160": 0.04, "mean of all atoms": 0.03}, "gap_eV": {"r²SCAN+rVV10": 1.21, "HSE06-D3(BJ)": 1.6}, "dipole_e_Å": 0.19}, {"state": "the surface after the step", "is": "a minimum", "bonded_neighbours_Å": {"Si11": "Si12 2.32, Ge23 2.35, Ge27 2.36", "Si12": "Si11 2.32, Ge24 2.41, Ge28 2.42"}, "loewdin_charges_e": {"Si11": 0.28, "Si12": -0.09, "mean of all atoms": 0.03}, "gap_eV": {"r²SCAN+rVV10": 1.17, "HSE06-D3(BJ)": 1.56}, "band_edges_from_the_vacuum_eV": {"r²SCAN+rVV10": {"highest_filled": -4.99, "lowest_empty": -3.82}, "HSE06-D3(BJ)": {"highest_filled": -5.17, "lowest_empty": -3.62}}, "dipole_e_Å": 0.17}, {"state": "the leaving gas", "is": "a molecule of H₂", "lengths_Å": {"H159–H160": 0.74}, "stiff_vibrations_per_cm": [4430], "bonded_neighbours_Å": {"H159": "H160 0.74", "H160": "H159 0.74"}, "loewdin_charges_e": {"H159": 0.04, "H160": 0.04, "mean of all atoms": 0.04}, "homo_lumo_gap_eV": {"r²SCAN+rVV10": 10.91, "HSE06-D3(BJ)": 11.49}}]}, "structures": {"about": "Positions in Å of the reacting groups and the atoms that hold them, with the vacuum along +z. The slab is periodic in its plane, so two bonded atoms may be printed a cell apart. The minima and saddles are r²SCAN+rVV10's.", "the path's start": "Si11 8.43 7.73 15.47; Si12 10.83 7.72 15.46; Ge23 7.80 5.79 14.25; Ge24 11.47 5.79 14.24; Ge27 7.82 9.63 14.17; Ge28 11.42 9.60 14.16; H159 7.87 7.78 16.85; H160 11.39 7.77 16.84", "the saddle": "Si11 8.65 7.72 15.14; Si12 11.00 7.73 15.73; Ge23 7.80 5.71 14.22; Ge24 11.45 5.87 14.28; Ge27 7.82 9.70 14.14; Ge28 11.41 9.53 14.20; H159 8.21 7.78 16.76; H160 9.19 7.78 16.77", "the path's end": "Si11 8.82 7.71 15.03; Si12 11.02 7.73 15.76; Ge23 7.78 5.75 14.27; Ge24 11.46 5.87 14.29; Ge27 7.82 9.66 14.16; Ge28 11.41 9.54 14.20; H159 6.83 8.01 17.62; H160 7.51 8.03 17.91"}, "run_times": ["relaxations with the learned potential PET-MAD and D3(BJ) (160 atoms): 46 s on 8 vCPUs (AMD EPYC).", "search for the step's paths with the learned potential PET-MAD and D3(BJ) (160 atoms): 1,075 s on 16 vCPUs (AMD EPYC).", "r²SCAN+rVV10 relaxation in our DFT code, with the learned potential PET-MAD choosing the steps, 4 runs (158 to 160 atoms): 70 to 183 s each on 16 vCPUs (AMD EPYC, Intel Xeon).", "r²SCAN+rVV10 single point in our DFT code, with a search for lower electronic states, 8 runs (158 to 160 atoms): 280 to 689 s each on 16 vCPUs (AMD EPYC, Intel Xeon).", "r²SCAN+rVV10 search for saddles and their ends in our DFT code, with the learned potential PET-MAD choosing the steps (160 atoms): 4,338 s on 16 vCPUs (AMD EPYC).", "r²SCAN+rVV10 relaxation of a molecule in our DFT code, with the learned potential PET-MAD choosing the steps (2 atoms): 27 s on 8 vCPUs (Intel Xeon).", "r²SCAN+rVV10 single point of a molecule in our DFT code, with a search for lower electronic states (2 atoms): 44 s on 8 vCPUs (Intel Xeon).", "rev-vdW-DF2 single point of a molecule in our DFT code, with a search for lower electronic states (2 atoms): 9 s on 8 vCPUs (AMD EPYC).", "RPBE single point of a molecule in our DFT code, with a search for lower electronic states (2 atoms): 5 s on 8 vCPUs (AMD EPYC).", "HSE06-D3(BJ) single point of a molecule in our DFT code, with a search for lower electronic states (2 atoms): 9 s on 8 vCPUs (AMD EPYC).", "rev-vdW-DF2 single point in our DFT code, with a search for lower electronic states (160 atoms): 114 s on 16 vCPUs (AMD EPYC).", "RPBE single point in our DFT code, with a search for lower electronic states (160 atoms): 166 s on 16 vCPUs (AMD EPYC).", "HSE06-D3(BJ) single point in our DFT code, with a search for lower electronic states (160 atoms): 1,523 s on 16 vCPUs (AMD EPYC).", "rev-vdW-DF2 single points on 3 structures in our DFT code, with a search for lower electronic states (160 atoms): 771 s on 16 vCPUs (Intel Xeon).", "RPBE single points on 3 structures in our DFT code, with a search for lower electronic states (160 atoms): 399 s on 16 vCPUs (Intel Xeon).", "HSE06-D3(BJ) single points on 3 structures in our DFT code, with a search for lower electronic states (160 atoms): 7,928 s on 16 vCPUs (Intel Xeon).", "r²SCAN+rVV10 force constants by finite differences in our DFT code, 4 runs (158 to 160 atoms): 912 to 1,999 s each on 16 vCPUs (AMD EPYC, Intel Xeon).", "r²SCAN+rVV10 force constants by finite differences in our DFT code (2 atoms): 19 s on 8 vCPUs (AMD EPYC).", "single points of a molecule or a capped cluster in HSE06-D3(BJ), ωB97M-V, r²SCAN+rVV10, in a triple-zeta basis, in our DFT code, 5 runs (2 to 23 atoms): 2 to 110 s each on 8 vCPUs (AMD EPYC, Intel Xeon)."]}